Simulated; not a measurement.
{"formula": "Ba2AuZn3", "space_group": "Fmmm", "property": "electric field gradients and quadrupole couplings", "method": {"name": "r²SCAN", "program": "dft", "known_error": "These runs use's own PAW data, which differ from the ground state's."}, "notes": ["The gradients are for atoms at rest. Vzz is the tensor's principal value of largest size. A coupling is the size of eQVzz/h, for the isotope's tabulated quadrupole moment Q (Stone, IAEA, INDC(NDS)-0833, 2021). A site's number counts its element's sites in the structure's order.", "Spin–orbit coupling is left out, which can move the gradients at and beside Au. In our tests it moved some heavy elements' by next to nothing, and Bi's in Bi₂Se₃ by over half."], "caution": "Some of these results are doubtful; see the notes after them.", "structure": {"cell": {"a": 9.131, "b": 9.217, "c": 15.984}, "sites": [["Ba", "8f", 0.25, 0.25, 0.25], ["Ba", "8g", 0.2432, 0, 0], ["Au", "8i", 0, 0, 0.1674], ["Zn", "8i", 0, 0, 0.3349], ["Zn", "16m", 0, 0.2472, 0.4173]], "relaxed_in": "r²SCAN", "starting_structure": "a calculated one from the Alexandria database"}, "values": {"sites": {"Ba1": {"Vzz_1e21_V_per_m2": -8.33, "asymmetry": 0.18, "isotope": "137Ba", "quadrupole_coupling_size_MHz": 47.5, "highest_NQR_line_MHz": 23.9}, "Ba2": {"Vzz_1e21_V_per_m2": -7.02, "asymmetry": 0.22, "isotope": "137Ba", "quadrupole_coupling_size_MHz": 40.1, "highest_NQR_line_MHz": 20.2}, "Au": {"Vzz_1e21_V_per_m2": 30.0, "asymmetry": 0.09, "Vzz_axis": "along a", "isotope": "197Au", "quadrupole_coupling_size_MHz": 396, "highest_NQR_line_MHz": 198}, "Zn1": {"Vzz_1e21_V_per_m2": 8.21, "asymmetry": 0.13, "isotope": "67Zn", "quadrupole_coupling_size_MHz": 24.2, "highest_NQR_line_MHz": 7.24}, "Zn2": {"Vzz_1e21_V_per_m2": 7.45, "asymmetry": 0.22, "isotope": "67Zn", "quadrupole_coupling_size_MHz": 22.0, "highest_NQR_line_MHz": 6.53}}}, "ground_state": {"method": "r²SCAN", "program": "dft", "energy_above_hull_meV_per_atom": 33, "magnetic_order": "none"}, "notes_on_the_results": {"notes": ["By Löwdin's projections in the DFT code, Au's d orbitals hold 9.74 electrons, and dxy + dx²−y² − (dxz + dyz)/2 − dz² is −0.01, with z along the axis of Vzz. These counts move charge from anions to cations, so they compare only between sites with like neighbours, and to about 0.03 electron. A positive imbalance makes Vzz more positive, but uneven p orbitals, which aren't counted, often outweigh it.", "The gradient at Au is less sure than the known error says. Those of linear gold(I) were 11 to 38% too small, and those of square-planar gold(III) up to 1.9 mm/s off, most of all where the measured one is near zero.", "At Ba1, Ba2, Zn1 and Zn2, a coarser mesh of k-points may change the gradient by up to a quarter, or by 0.04 × 10²¹ V/m² where it is small."]}, "run_times": {"this_property": ["r²SCAN single point with electric field gradients (12 atoms, 576 k-points): 43 s on 4 vCPUs (Intel Xeon).", "r²SCAN single point with electric field gradients on a coarser k-mesh as a check (12 atoms, 256 k-points): 42 s on 4 vCPUs (Intel Xeon).", "r²SCAN single point (12 atoms, 256 k-points): 19 s on 16 vCPUs (AMD EPYC).", "Together these used 11 vCPU-minutes."]}}